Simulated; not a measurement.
{"formula": "RbTlAl2Cl8", "space_group": "R-3", "property": "refractive index and optical absorption", "method": {"name": "r²SCAN with spin–orbit coupling, by independent particles, with the shift that would give HSE06's gap without the coupling, and without excitons, local fields or phonons", "program": "dft", "known_error": "In our tests it missed 15 measured gaps of compounds of Tl, Pb or Bi by 0.4 eV on average, mostly too low, and eight refractive indices were 4% too high."}, "notes": ["Each transition is smeared by 0.1 eV, which limits how well an onset is placed.", "In our tests on five halides of Tl or Pb, HSE06's gap with the coupling was 0.4 to 1.0 eV narrower than the measured one.", "The remaining notes are on the crystal's structure and ground state.", "Without spin–orbit coupling, the gap in r²SCAN+rVV10 of a halide of Tl or Pb is typically about 10% too narrow.", "With spin–orbit coupling a gap in r²SCAN+rVV10 is usually too narrow, so it needn't be nearer the real one than the gap without."], "values": {"refractive_index_at_long_wavelengths": 1.69, "electronic_permittivity": 2.87, "refractive_index_at_589_nm": 1.72, "refractive_index_at_589_nm_by_polarisation": {"across c": 1.72, "along c": 1.71}, "birefringence_at_long_wavelengths": 0.007, "birefringence_at_589_nm": 0.008, "abbe_number": 38, "onset_of_direct_absorption_at_1_per_μm_eV": 5.52, "onset_above_band_gap_eV": 0.03, "onset_of_direct_absorption_at_10_per_μm_eV": 5.59, "direct_absorption_at_589_nm_per_μm": 0, "efficiency_of_an_ideal_solar_cell_0.5_μm_thick_by_direct_absorption_percent": 0.0}, "structure": {"cell": {"a": 6.693, "c": 26.798}, "sites": [["Rb", "3a", 0, 0, 0], ["Tl", "3b", 0, 0, 0.5], ["Al", "6c", 0, 0, 0.2588], ["Cl", "6c", 0, 0, 0.3387], ["Cl", "18f", 0.0011, 0.4094, 0.4349]], "relaxed_in": "r²SCAN+rVV10", "starting_structure": "a calculated one from the Alexandria database"}, "ground_state": {"method": "r²SCAN+rVV10", "program": "dft", "energy_above_hull_meV_per_atom": 10, "magnetic_order": "none"}, "notes_on_the_results": {"notes": ["Every transition is moved up by 0.60 eV, which without the coupling would make the least direct gap 5.96 eV, as in HSE06. The coupling narrows r²SCAN's least direct gap by 0.43 eV, to 4.92 eV, which the shift makes 5.52 eV. It narrows r²SCAN's band gap by 0.43 eV, and the same change turns the 5.93 eV in HSE06 into 5.49 eV.", "All polarisations reach 1 per μm together, at 5.52 eV.", "Up to 13 eV, the mean ε₂, smoothed by 0.1 eV, has peaks of 1.5 at 5.8 eV, 2.5 at 7.1 eV and 4.5 at 10.6 eV.", "Without the coupling, by the same functional and shift, absorption would reach 1 per μm at 5.97 eV, which is 0.04 eV above its band gap of 5.93 eV; the spread between polarisations would be 0.32 eV; the index at 589 nm would be 1.71; the Abbe number would be 40.6; a film's efficiency would be 0.0%."]}, "run_times": {"this_property": ["r²SCAN single point (12 atoms, 32 k-points): 7 s on 4 vCPUs (Intel Xeon).", "r²SCAN single point (12 atoms, 196 k-points): 8 s on 16 vCPUs (Intel Xeon).", "r²SCAN single point with band energies (12 atoms, 32 k-points, bands at 51 k-points): 18 s on 16 vCPUs (Intel Xeon).", "r²SCAN single point with band energies, 2 runs (12 atoms, 32 k-points): 15 s (bands at 18 k-points) and 16 s (bands at 15 k-points) on 4 vCPUs (Intel Xeon).", "HSE06 single point with band energies (12 atoms, 25 k-points, bands at 4 k-points): 16 s on 16 vCPUs (AMD EPYC).", "r²SCAN+SOC single point with band energies (12 atoms, 32 k-points, with a search for the band edges over many further k-points): 13 s on 16 vCPUs (Intel Xeon).", "r²SCAN+SOC single point with independent-particle optics (12 atoms, 81 k-points, 2,187-point k-mesh for the optics, 208 bands): 15 min on 16 vCPUs (Intel Xeon).", "r²SCAN single point with independent-particle optics (12 atoms, 81 k-points, 2,187-point k-mesh for the optics, 104 bands): 73 s on 16 vCPUs (Intel Xeon).", "r²SCAN single point with independent-particle optics (12 atoms, 81 k-points, 104 bands, k·p interpolation between the k-points): 28 s on 4 vCPUs (Intel Xeon).", "Together these used 4.7 vCPU-hours."]}}